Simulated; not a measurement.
{"film": "amorphous In–Ga–Zn oxide (In:Ga:Zn = 2:1:2)", "defect": "one added H", "series": "Added H atoms in amorphous In–Ga–Zn oxide (In:Ga:Zn = 2:1:2), from site to site", "method": "Plane-wave PAW DFT in our DFT code, at the one k-point (¼, ¼, ¼) and at the film's own fixed lattice. r²SCAN found the structures, with the middle of a smooth cutoff at 330 eV in the searches and then at 540 eV. HSE06, DD-PBE0 and HISS are single points at those structures, at 510 eV. DD-PBE0 has 1/ε∞ = 0.265 of exact exchange, by the film's calculated ε∞, and HISS is a double range-separated hybrid. An even number of electrons was relaxed without spin, and then tested for a lower magnetic state in r²SCAN, but in the hybrids only at saddles with a narrow gap. \"HSE06, relaxed\" is no single point, but has each structure converged again in HSE06. At each charge DFT relaxed starting structures about the site, and for a full shell that stayed there a learned potential proposed more. The lowest form at the site was taken, which needn't be the lowest in the cell. Where hops were searched, it then settled, step by step, into any lower minimum that it reaches with its electrons kept, either over less than 0.2 eV or, if that minimum is no hop away, by a way no higher than its lowest hop. Values are for the settled form unless they say otherwise. H was searched throughout one sphere, of radius 3.5 Å about an O, so its forms lie at different places. At +1 it's a hydroxyl. At −1 it was searched as H⁻ on metal, and separately as a hydroxyl beside two electrons that metals trap within 4.2 Å of the H, and a level takes the lower of those in each method unless it says otherwise. That second search mostly began by drawing two metals together as the O between them made way. It had no learned potential, hops or settling, so how fast its form arises is unknown, and charge 0 wasn't started from it. A hop moves an O or H by over 1.5 Å to another site, or changes what an H is bonded to. It keeps any trapped electrons at every minimum and saddle on its way, and in r²SCAN has a barrier back of at least 0.15 eV. Its barrier is r²SCAN's highest saddle over the start, with no zero-point energy or correction for images. Where it has several, those within 0.1 eV of that one were tested too, and some lower ones, as where its prefactor is large. Its rate adds the waiting time over any of them that lengthens the wait by a quarter or more in some method. An untested one may still be the slowest. A rate is along that one way, and counts no time in any minimum but the start. A hop's end may fall further. A single hop may be undone, so these aren't the activation energies of diffusion. Climbing-image nudged elastic bands (NEBs) ran towards the likeliest neighbouring minima. A saddle was sought at each hump, and any that converged was relaxed down both sides, until saddles, or NEBs with no hump, joined the two ends, or a few rounds had run. The lowest hops found are given, with each sort of end in turn. Rates are from harmonic transition-state theory with quantum modes and no thermal expansion, times Skodje and Truhlar's tunnelling factor for a parabolic barrier. A prefactor is one saddle's rate divided by exp(−barrier/kT), so it includes the zero-point energy, which the barrier leaves out. Every method's rate has r²SCAN's prefactor, in which any other mode within 15 cm⁻¹ of zero counts as 15. The modes are the whole cell's, at the lower cutoff. Structures and charges are r²SCAN's. In, Ga and Zn count as bonded to O within 2.65, 2.35 and 2.5 Å, and to H within 2.45, 2.2 and 2.25. A bond to O is broken or made if it passes that by 0.15 Å on both sides. Coordinates are in Å from the O, the vacant site, the H or the middle of two H.", "film's_making": "The film is modelled by 7 cubic, periodic and stoichiometric cells of 161 atoms, with no surface and no hydrogen of their own. A learned potential cooled each from a melt, at 10 K/ps from 1,900 to 700 K, at no pressure. 1 more of this film's cells was dropped for beginning to crystallise. r²SCAN relaxed the cells to zero pressure, though a cube keeps a shear stress of about 1 GPa, and aged them: it put a vacancy (neutral, and +2) or a proton at each O, or a hydride beside each metal atom, relaxed, undid that and relaxed again, and kept any form that was over 0.04 eV lower with no O–O or metal–metal bond. A wider search can still find lower ones. A sputtered or ALD film isn't made so, and its structure may differ.", "known_errors": "At 34 sites r²SCAN's search was repeated with twice the effort and another seed. Of their 50 lowest barriers, 37 stayed within 0.05 eV. The rest moved by a median of 24%, and three several-fold, mostly as the defect began in another form. At the full cutoff and with opposite finite differences, 12 hops' r²SCAN prefactors moved by 0.08 of a decade (root mean square; 20%), but the harmonic approximation itself wasn't tested. Converged again in cells eight times as large, in r²SCAN at the lower cutoff, 61 barriers moved by 0.10 eV (root mean square; 12% of their mean), and most where the defect rearranges the film widely. Nine more had saddles whose filled level lay over r²SCAN's conduction edge or within 0.3 eV of it, and at least four of those ionised. Even with their electrons kept at the defect, the nine fell by 25% on average (17% in HSE06 at those structures), and two by over 75%. At the same structures, 31 r²SCAN barriers differed in VASP by 0.05 eV (root mean square; 6%). Against the RPA at the same structures, 36 barriers of defects with H were on average 12% lower in r²SCAN, and 7 to 8% in HSE06 and DD-PBE0, while HISS's scattered by 12%. For 24 of bare vacancies, the root mean square difference was 5% in HSE06 and DD-PBE0, 10% in r²SCAN and 14% in HISS. ", "lab_check": "We found no measurement of single hops in a film, or of H⁻'s, so only H⁺'s long-range diffusion was tested. For H⁺ in crystalline In₂O₃, HSE06's diffusivity at 450 °C was 6 times the measured one, within our bar of 30 times, but its activation energy was 44% (0.21 eV) too high, which misses our bar of 25%. In amorphous InGaZnO₄, HSE06's diffusivity (a geometric mean of eight cells) was off from four measured ones by a factor of 12 (from the logarithms' root mean square), within the bar of 30, being about 12 times too low at 100 °C and 19 times too high at 400. Its activation energy was 54% (0.44 eV) over the slope through those four, which misses the bar of 25%, and the other methods' were 46 to 68% over. The search was widened after the first comparison, in which HSE06 had a factor of 14 and 61%. The four are from one study, by way of a later paper's figure, of films rich in H whose ratio we took to be 1:1:1, and don't lie on one line: deuterium's slope up to 200 °C is 0.89 eV, and H's from 300 °C is 1.29. In crystalline ZnO, where we set no bar as measured slopes disagree, HSE06's diffusivity at 300 °C was about 85 times two measured ones, which traps may lower. Models of films' anneals and transistors' drift that were built on like calculations have missed their tests against measurements.", "cell": {"atoms": "In28 Ga14 Zn28 O91", "side_Å": 12.71, "film's_density_g/cm³": 6.03}, "site": "cell 2, site 87, an O that was chosen at random, apart from its cell's others", "charges": [{"charge": "+1", "start": {"hydrogen_is": "a hydroxyl", "hydrogen": [{"nearest_O_Å": 0.971, "next_O_Å": 2.3, "between_those_O_Å": 2.87, "nearest_O's_metals": "Zn at 2.03 Å (4 O), In at 2.28 Å (6 O), In at 2.30 Å (6 O)", "Bader_charge_e": 0.58}]}, "search": "39 relaxations at neighbouring places, 52 NEBs and 63 saddles, after pooling with another search in this cell", "hops": [{"hop": "the proton moves to another O", "saddles_on_the_way": 2, "H_moves_Å": [1.68], "film's_change": {"furthest_move": "O by 0.67 Å", "move_over_0.5_Å": "1 O and 1 Zn", "bonds_broken": "1 Ga–O and 1 Zn–O", "bonds_made": "1 In–O"}, "saddle": {"its_unstable_mode_moves_most": "H", "hydrogen": [{"nearest_O_Å": 1.257, "next_O_Å": 1.27, "between_those_O_Å": 2.52, "nearest_O's_metals": "Zn at 1.96 Å (4 O), In at 2.19 Å (6 O), In at 2.41 Å (6 O)", "Bader_charge_e": 0.6}], "atoms_within_3.5_Å_of_the_moving_H_xyz": "H 0.00 0.00 0.00; O -0.97 -0.79 -0.11; O 1.00 0.74 0.29; Zn -2.31 0.06 1.05; O 1.69 -1.77 -0.90; In 0.18 -2.59 0.34; O 1.07 -1.46 2.11; In 2.66 -0.56 0.63; In 1.40 2.35 -0.94; O -1.22 0.76 2.51; Zn -0.64 2.44 1.69; O -0.49 3.05 -0.15; In 1.21 -0.97 -2.77; Ga -0.11 -0.51 3.20; O 1.73 1.21 -2.68; O -1.01 -0.99 -3.15; Zn -1.97 2.57 -1.23; In -2.25 -2.00 -1.75", "imaginary_wavenumber_cm⁻¹": 1272}, "end": {"hydrogen_is": "a hydroxyl", "hydrogen": [{"nearest_O_Å": 0.976, "next_O_Å": 2.43, "between_those_O_Å": 3.39, "nearest_O's_metals": "In at 2.10 Å (4 O), In at 2.15 Å (6 O)", "Bader_charge_e": 0.58}]}, "end_over_the_start_eV": {"r²SCAN": 0.05, "HSE06": 0.01, "DD-PBE0": 0.0, "HISS": -0.11}, "barrier_eV": {"r²SCAN": 0.62, "HSE06": 0.63, "DD-PBE0": 0.64, "HISS": 0.64, "HSE06, relaxed": 0.61}, "barrier's_range_across_methods": {"eV": 0.03, "percent_of_their_mean": 5}, "zero-point_change_eV": -0.11, "rates": {"100 °C": {"prefactor_THz": 330.0, "log10_of_the_rate_per_second": {"r²SCAN": 6.2, "HSE06": 6.0, "DD-PBE0": 5.9, "HISS": 5.8, "HSE06, relaxed": 6.2}, "range_in_decades": 0.4, "H's_rate_over_D's": 8.3}, "250 °C": {"prefactor_THz": 60.0, "log10_of_the_rate_per_second": {"r²SCAN": 7.8, "HSE06": 7.7, "DD-PBE0": 7.7, "HISS": 7.6, "HSE06, relaxed": 7.9}, "range_in_decades": 0.3, "H's_rate_over_D's": 3.8}, "400 °C": {"prefactor_THz": 28.0, "log10_of_the_rate_per_second": {"r²SCAN": 8.8, "HSE06": 8.7, "DD-PBE0": 8.7, "HISS": 8.6, "HSE06, relaxed": 8.8}, "range_in_decades": 0.2, "H's_rate_over_D's": 2.8}}, "notes": ["At the end, relaxing in HSE06 led to another structure, with a move of 0.7 Å, so that has no value."]}, {"hop": "the proton moves to another O", "saddles_on_the_way": 5, "at_the_highest": "H turns on its O", "H_moves_Å": [2.11], "film's_change": {"furthest_move": "O by 1.99 Å", "move_over_0.5_Å": "12 O", "bonds_broken": "3 In–O, 1 Ga–O and 2 Zn–O", "bonds_made": "2 In–O, 1 Ga–O and 2 Zn–O"}, "saddle": {"its_unstable_mode_moves_most": "H", "hydrogen": [{"nearest_O_Å": 0.969, "next_O_Å": 2.13, "between_those_O_Å": 2.91, "nearest_O's_metals": "Ga at 1.96 Å (5 O), In at 2.12 Å (5 O)", "Bader_charge_e": 0.6}], "atoms_within_3.5_Å_of_the_moving_H_xyz": "H 0.00 0.00 0.00; O -0.37 -0.87 0.19; Zn -1.72 1.19 -0.32; O -0.25 1.47 -1.52; O -0.76 1.87 1.16; Zn -0.15 0.52 2.45; In 0.28 -2.10 -1.40; Zn 0.66 2.66 -0.30; Ga -1.83 -1.67 1.24; O 1.77 -0.93 -2.35; O -1.07 -1.19 -2.73; O 1.71 0.46 2.67; O -0.90 -1.27 2.85; In 0.09 0.45 -3.38; O -3.34 0.52 -0.81", "imaginary_wavenumber_cm⁻¹": 184}, "end": {"hydrogen_is": "a hydroxyl", "hydrogen": [{"nearest_O_Å": 0.976, "next_O_Å": 1.93, "between_those_O_Å": 2.72, "nearest_O's_metals": "Zn at 2.04 Å (4 O), Zn at 2.04 Å (4 O), In at 2.23 Å (6 O)", "Bader_charge_e": 0.6}]}, "end_over_the_start_eV": {"r²SCAN": 0.5, "HSE06": 0.38, "DD-PBE0": 0.36, "HISS": 0.23, "HSE06, relaxed": 0.37}, "barrier_eV": {"r²SCAN": 1.45, "HSE06": 1.39, "DD-PBE0": 1.38, "HISS": 1.3, "HSE06, relaxed": 1.39}, "barrier's_range_across_methods": {"eV": 0.15, "percent_of_their_mean": 11}, "zero-point_change_eV": 0.01, "other_saddles_that_slow_it": [{"over_r²SCAN's_highest_eV": {"r²SCAN": -0.02, "HSE06": 0.02, "DD-PBE0": 0.04, "HISS": 0.15}, "imaginary_wavenumber_cm⁻¹": 675, "zero-point_change_eV": -0.1, "prefactor_THz": {"100 °C": 47.0, "250 °C": 20.0, "400 °C": 12.0}}, {"over_r²SCAN's_highest_eV": {"r²SCAN": -0.14, "HSE06": -0.19, "DD-PBE0": -0.2, "HISS": -0.31}, "imaginary_wavenumber_cm⁻¹": 109, "zero-point_change_eV": 0.05, "prefactor_THz": {"100 °C": 0.87, "250 °C": 1.2, "400 °C": 1.3}}], "rates": {"100 °C": {"prefactor_THz": 3.6, "log10_of_the_rate_per_second": {"r²SCAN": -7.0, "HSE06": -6.3, "DD-PBE0": -6.1, "HISS": -6.0, "HSE06, relaxed": -6.3}, "range_in_decades": 1.1, "H's_rate_over_D's": 1.3}, "250 °C": {"prefactor_THz": 4.0, "log10_of_the_rate_per_second": {"r²SCAN": -1.4, "HSE06": -0.9, "DD-PBE0": -0.8, "HISS": -0.7, "HSE06, relaxed": -1.0}, "range_in_decades": 0.7, "H's_rate_over_D's": 1.3}, "400 °C": {"prefactor_THz": 4.2, "log10_of_the_rate_per_second": {"r²SCAN": 1.6, "HSE06": 2.0, "DD-PBE0": 2.1, "HISS": 2.1, "HSE06, relaxed": 2.0}, "range_in_decades": 0.5, "H's_rate_over_D's": 1.3}}, "notes": ["Its rates, and H's over D's (in r²SCAN), count the other saddles given too, while the barrier and the prefactor beside them are those of r²SCAN's highest alone. A height over it is from single points at both saddles, as the search left them, with spin tested only at a narrow gap. Relaxed HSE06 takes HSE06's."]}, {"hop": "the proton moves to another O", "saddles_on_the_way": 5, "H_moves_Å": [3.71], "film's_change": {"furthest_move": "O by 2.01 Å", "move_over_0.5_Å": "6 O", "bonds_broken": "2 In–O, 1 Ga–O and 1 Zn–O", "bonds_made": "2 In–O, 1 Ga–O and 1 Zn–O"}, "saddle": {"its_unstable_mode_moves_most": "H", "hydrogen": [{"nearest_O_Å": 0.98, "next_O_Å": 1.96, "between_those_O_Å": 2.71, "nearest_O's_metals": "Ga at 1.92 Å (5 O), In at 2.18 Å (5 O), Zn at 2.47 Å (5 O)", "Bader_charge_e": 0.58}], "atoms_within_3.5_Å_of_the_moving_H_xyz": "H 0.00 0.00 0.00; O 0.34 -0.39 0.83; O -0.13 -0.71 -1.82; Zn -0.83 1.84 0.45; O 0.61 1.94 -0.84; In 1.29 -1.72 -0.62; Ga -0.94 -1.32 1.91; O -2.36 0.98 -0.06; In -2.03 0.14 -1.97; In 1.01 0.86 -2.66; O 0.19 2.38 1.92; Zn 0.84 0.86 2.90; O 2.72 -0.54 -1.62; O -2.47 -2.10 1.10; Zn 1.64 3.04 0.35", "imaginary_wavenumber_cm⁻¹": 164}, "end": {"hydrogen_is": "a hydroxyl", "hydrogen": [{"nearest_O_Å": 0.983, "next_O_Å": 1.73, "between_those_O_Å": 2.64, "nearest_O's_metals": "In at 2.15 Å (5 O), In at 2.21 Å (6 O), In at 2.37 Å (6 O)", "Bader_charge_e": 0.57}]}, "end_over_the_start_eV": {"r²SCAN": 0.95, "HSE06": 0.81, "DD-PBE0": 0.78, "HISS": 0.61, "HSE06, relaxed": 0.8}, "barrier_eV": {"r²SCAN": 1.49, "HSE06": 1.43, "DD-PBE0": 1.42, "HISS": 1.35, "HSE06, relaxed": 1.43}, "barrier's_range_across_methods": {"eV": 0.14, "percent_of_their_mean": 10}, "zero-point_change_eV": 0.03, "rates": {"100 °C": {"prefactor_THz": 1.4, "log10_of_the_rate_per_second": {"r²SCAN": -8.0, "HSE06": -7.2, "DD-PBE0": -7.0, "HISS": -6.1, "HSE06, relaxed": -7.2}, "range_in_decades": 1.9, "H's_rate_over_D's": 1.1}, "250 °C": {"prefactor_THz": 1.7, "log10_of_the_rate_per_second": {"r²SCAN": -2.1, "HSE06": -1.5, "DD-PBE0": -1.4, "HISS": -0.8, "HSE06, relaxed": -1.6}, "range_in_decades": 1.4, "H's_rate_over_D's": 1.1}, "400 °C": {"prefactor_THz": 1.8, "log10_of_the_rate_per_second": {"r²SCAN": 1.1, "HSE06": 1.6, "DD-PBE0": 1.6, "HISS": 2.2, "HSE06, relaxed": 1.5}, "range_in_decades": 1.1, "H's_rate_over_D's": 1.1}}}, {"hop": "the proton moves to another O", "saddles_on_the_way": 4, "H_moves_Å": [3.23], "film's_change": {"furthest_move": "O by 2.13 Å", "move_over_0.5_Å": "11 O and 2 Zn", "bonds_broken": "3 In–O, 1 Ga–O and 5 Zn–O", "bonds_made": "2 In–O, 1 Ga–O and 5 Zn–O"}, "saddle": {"its_unstable_mode_moves_most": "H", "hydrogen": [{"nearest_O_Å": 1.214, "next_O_Å": 1.23, "between_those_O_Å": 2.35, "nearest_O's_metals": "Ga at 1.93 Å (5 O), Zn at 1.99 Å (4 O), In at 2.11 Å (5 O)", "Bader_charge_e": 0.59}], "atoms_within_3.5_Å_of_the_moving_H_xyz": "H 0.00 0.00 0.00; O -0.26 0.11 -1.18; O -0.40 -0.15 1.15; Ga -1.77 -0.72 -0.32; Zn 0.24 1.88 0.97; Zn 0.42 -1.82 1.84; O -1.08 -2.44 -0.20; Zn -1.06 1.83 -1.79; O 2.06 1.55 1.15; In 0.54 -0.93 -2.83; O -2.95 0.63 0.38; O -0.47 3.04 -0.40; In -2.24 0.41 2.46; O 1.87 -2.27 -1.83; In 3.10 -1.54 -0.24; O 1.76 -2.89 0.81; O -1.35 2.41 2.15", "imaginary_wavenumber_cm⁻¹": 1040}, "end": {"hydrogen_is": "a hydroxyl", "hydrogen": [{"nearest_O_Å": 0.971, "next_O_Å": 2.42, "between_those_O_Å": 3.33, "nearest_O's_metals": "Ga at 2.03 Å (5 O), Zn at 2.04 Å (5 O), In at 2.22 Å (6 O)", "Bader_charge_e": 0.6}]}, "end_over_the_start_eV": {"r²SCAN": 0.8, "HSE06": 0.73, "DD-PBE0": 0.7, "HISS": 0.5, "HSE06, relaxed": 0.72}, "barrier_eV": {"r²SCAN": 1.66, "HSE06": 1.5, "DD-PBE0": 1.49, "HISS": 1.36, "HSE06, relaxed": 1.49}, "barrier's_range_across_methods": {"eV": 0.3, "percent_of_their_mean": 20}, "zero-point_change_eV": -0.04, "rates": {"100 °C": {"prefactor_THz": 21.0, "log10_of_the_rate_per_second": {"r²SCAN": -9.1, "HSE06": -7.0, "DD-PBE0": -6.8, "HISS": -5.0, "HSE06, relaxed": -6.8}, "range_in_decades": 4.1, "H's_rate_over_D's": 5.1}, "250 °C": {"prefactor_THz": 7.8, "log10_of_the_rate_per_second": {"r²SCAN": -3.1, "HSE06": -1.6, "DD-PBE0": -1.4, "HISS": -0.2, "HSE06, relaxed": -1.5}, "range_in_decades": 2.9, "H's_rate_over_D's": 3.1}, "400 °C": {"prefactor_THz": 4.7, "log10_of_the_rate_per_second": {"r²SCAN": 0.3, "HSE06": 1.4, "DD-PBE0": 1.5, "HISS": 2.5, "HSE06, relaxed": 1.5}, "range_in_decades": 2.3, "H's_rate_over_D's": 2.4}}}], "notes": ["The search ended while the defect was still finding lower forms, so few of this one's hops were tried."]}, {"charge": "−1", "start": {"hydrogen_is": "H on metal", "hydrogen": [{"nearest_O_Å": 2.503, "its_metals": "Zn at 1.79 Å (4 O), In at 1.83 Å (5 O)", "Bader_charge_e": -0.46}]}, "search": "40 relaxations at neighbouring places, 14 NEBs and 23 saddles", "ionising": "It can give electrons to the conduction band, as it becomes a hydroxyl. In r²SCAN the lowest such way found has its top 1.07 eV over the start. That is only an upper bound, and has no rate, since the band lies well over its true edge at this k-point.", "hops": [{"hop": "H moves among the metals", "saddles_on_the_way": 3, "at_the_highest": "a rearrangement on the way", "H_moves_Å": [5.17], "film's_change": {"furthest_move": "Zn by 0.95 Å", "move_over_0.5_Å": "1 Zn and 3 O", "bonds_broken": "1 Ga–O and 2 Zn–O", "bonds_made": "1 In–O and 1 Zn–O"}, "saddle": {"its_unstable_mode_moves_most": "O", "hydrogen": [{"nearest_O_Å": 2.603, "its_metals": "Zn at 1.74 Å (3 O), Zn at 1.86 Å (4 O)", "Bader_charge_e": -0.46}], "moving_O's_metals": "Zn at 1.97 Å (4 O), In at 2.04 Å (4 O), In at 2.08 Å (6 O)", "atoms_within_3.5_Å_of_the_moving_O_xyz": "O 0.00 0.00 0.00; Zn -0.58 1.44 -1.22; In -0.53 -1.96 0.18; In 1.17 1.08 1.34; Zn -2.15 0.76 1.11; O -0.12 0.21 -2.63; O 0.64 2.62 -0.14; Ga 1.56 -0.53 -2.20; O -2.36 -1.14 0.94; O 2.33 -1.58 -0.86; O -0.91 1.36 2.49; O 1.46 -0.56 2.59; O -2.31 2.23 -1.01; O 3.25 1.00 0.57; O -0.19 -3.14 -1.51", "imaginary_wavenumber_cm⁻¹": 91}, "end": {"hydrogen_is": "H on metal", "hydrogen": [{"nearest_O_Å": 2.509, "its_metals": "Zn at 1.63 Å (3 O), In at 2.04 Å (4 O)", "Bader_charge_e": -0.44}]}, "end_over_the_start_eV": {"r²SCAN": 0.26, "HSE06": 0.24, "DD-PBE0": 0.24, "HISS": 0.18, "HSE06, relaxed": 0.26}, "barrier_eV": {"r²SCAN": 1.04, "HSE06": 1.09, "DD-PBE0": 1.1, "HISS": 1.17, "HSE06, relaxed": 1.1}, "barrier's_range_across_methods": {"eV": 0.13, "percent_of_their_mean": 12}, "zero-point_change_eV": -0.01, "other_saddles_that_slow_it": [{"over_r²SCAN's_highest_eV": {"r²SCAN": -0.01, "HSE06": -0.01, "DD-PBE0": -0.01, "HISS": -0.01}, "imaginary_wavenumber_cm⁻¹": 105, "zero-point_change_eV": -0.02, "prefactor_THz": {"100 °C": 7.5, "250 °C": 6.7, "400 °C": 6.2}}], "rates": {"100 °C": {"prefactor_THz": 55.0, "log10_of_the_rate_per_second": {"HSE06": -1.8, "DD-PBE0": -1.9, "HISS": -2.9, "HSE06, relaxed": -2.0}, "range_in_decades": 1.1, "H's_rate_over_D's": 1.2}, "250 °C": {"prefactor_THz": 53.0, "log10_of_the_rate_per_second": {"HSE06": 2.4, "DD-PBE0": 2.2, "HISS": 1.6, "HSE06, relaxed": 2.2}, "range_in_decades": 0.8, "H's_rate_over_D's": 1.2}, "400 °C": {"prefactor_THz": 52.0, "log10_of_the_rate_per_second": {"HSE06": 4.7, "DD-PBE0": 4.6, "HISS": 4.0, "HSE06, relaxed": 4.5}, "range_in_decades": 0.6, "H's_rate_over_D's": 1.1}}, "notes": ["Its rates, and H's over D's (in r²SCAN), count the other saddle given too, while the barrier and the prefactor beside them are those of r²SCAN's highest alone. A height over it is from single points at both saddles, as the search left them, with spin tested only at a narrow gap. Relaxed HSE06 takes HSE06's.", "It has no rate in r²SCAN, where at another of its saddles the highest filled level lies over the conduction edge or within 0.3 eV of it."]}, {"hop": "H moves among the metals", "saddles_on_the_way": 2, "H_moves_Å": [4.14], "film's_change": {"furthest_move": "O by 0.86 Å", "move_over_0.5_Å": "3 O, 1 Ga and 1 Zn", "bonds_broken": "1 In–O, 2 Ga–O and 2 Zn–O", "bonds_made": "1 In–O, 1 Ga–O and 1 Zn–O"}, "saddle": {"its_unstable_mode_moves_most": "H", "hydrogen": [{"nearest_O_Å": 2.246, "its_metals": "In at 1.78 Å (4 O), Zn at 1.97 Å (4 O)", "Bader_charge_e": -0.42}], "atoms_within_3.5_Å_of_the_moving_H_xyz": "H 0.00 0.00 0.00; In 0.64 0.44 1.60; Zn 0.05 -1.20 -1.56; O -1.82 -1.04 -0.82; O 1.80 1.81 0.51; In -2.35 0.97 -1.10; O 1.33 0.00 -2.48; O -0.79 -0.99 2.55; O -0.65 1.98 -1.96; In 1.52 2.05 -1.53; In -2.02 -1.92 1.08; O 1.95 -1.08 2.20; O 0.04 -3.07 -1.12", "imaginary_wavenumber_cm⁻¹": 145}, "end": {"hydrogen_is": "H on metal", "hydrogen": [{"nearest_O_Å": 2.432, "its_metals": "Zn at 1.72 Å (3 O), Ga at 1.93 Å (5 O), In at 2.39 Å (5 O)", "Bader_charge_e": -0.48}]}, "end_over_the_start_eV": {"r²SCAN": 1.11, "HSE06": 1.15, "DD-PBE0": 1.16, "HISS": 1.25, "HSE06, relaxed": 1.16}, "barrier_eV": {"r²SCAN": 1.77, "HSE06": 1.76, "DD-PBE0": 1.77, "HISS": 1.84, "HSE06, relaxed": 1.77}, "barrier's_range_across_methods": {"eV": 0.08, "percent_of_their_mean": 5}, "zero-point_change_eV": 0.0, "rates": {"100 °C": {"prefactor_THz": 22.0, "log10_of_the_rate_per_second": {"r²SCAN": -10.6, "HSE06": -10.5, "DD-PBE0": -10.5, "HISS": -11.6, "HSE06, relaxed": -10.6}, "range_in_decades": 1.1, "H's_rate_over_D's": 1.2}, "250 °C": {"prefactor_THz": 25.0, "log10_of_the_rate_per_second": {"r²SCAN": -3.7, "HSE06": -3.6, "DD-PBE0": -3.6, "HISS": -4.4, "HSE06, relaxed": -3.7}, "range_in_decades": 0.8, "H's_rate_over_D's": 1.2}, "400 °C": {"prefactor_THz": 26.0, "log10_of_the_rate_per_second": {"r²SCAN": 0.1, "HSE06": 0.2, "DD-PBE0": 0.2, "HISS": -0.4, "HSE06, relaxed": 0.1}, "range_in_decades": 0.6, "H's_rate_over_D's": 1.2}}}]}], "note_on_the_runs": "A run of rough relaxations has up to four, with the time of all and the steps of the longest.", "run_times": ["rough r²SCAN relaxations of a search, in our DFT code, 18 runs (162 atoms): 139 to 553 s each on 8 vCPUs (AMD EPYC).", "rough r²SCAN bands, with their saddles and descents, in our DFT code, 66 runs (162 atoms): 106 to 2,684 s each on 8 vCPUs (AMD EPYC, Intel Xeon).", "rough r²SCAN relaxations of a search, in our DFT code, 4 runs (162 atoms): 329 to 715 s each on 4 vCPUs (AMD EPYC, Intel Xeon).", "a rough r²SCAN saddle and its descents, in our DFT code (162 atoms): 603 s on 4 vCPUs (Intel Xeon).", "r²SCAN saddle search and single point, in our DFT code, 7 runs (162 atoms): 177 to 312 s each on 8 vCPUs (AMD EPYC).", "single points in HSE06, DD-PBE0, HISS, with the search for lower states, in our DFT code, 8 runs (162 atoms): 37 to 49 s each on one H100.", "HSE06 saddle search and single point, in our DFT code, 4 runs (162 atoms): 28 to 35 s each on one H100.", "r²SCAN relaxation and single point, in our DFT code, 6 runs (162 atoms): 143 to 230 s each on 8 vCPUs (AMD EPYC, Intel Xeon).", "HSE06 relaxation and single point, in our DFT code, 4 runs (162 atoms): 23 to 30 s each on one H100.", "the whole cell's rough r²SCAN force constants, by finite differences, in our DFT code, 9 runs (162 atoms): 158 to 197 s each on one H100.", "single points in HSE06, DD-PBE0, HISS, with the search for lower states, in our DFT code, 4 runs (162 atoms): 36 to 52 s each on one H200.", "HSE06 saddle search and single point, in our DFT code, 2 runs (162 atoms): 25 to 63 s each on one H200.", "HSE06 relaxation and single point, in our DFT code, 2 runs (162 atoms): 19 to 31 s each on one H200.", "the whole cell's rough r²SCAN force constants, by finite differences, in our DFT code, 3 runs (162 atoms): 146 to 160 s each on one H200.", "single points in r²SCAN, HSE06, DD-PBE0, HISS, with the search for lower states, in our DFT code, 9 runs (162 atoms): 39 to 103 s each on one H100."]}